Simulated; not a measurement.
{"formula": "Sr2ZnSbP", "space_group": "P2_1/m", "property": "point defect", "of": {"defect": "P vacancy"}, "method": {"name": "DD-RSH-CAM supercell at one k-point, with the atoms held where r²SCAN+rVV10 left them after a search in PBEsol, and corrected for its size", "program": "VASP 6.6.1, with our DFT code for the band gap and the permittivities, and pydefect 0.10.1 for the correction", "known_error": "Seven anion vacancies' levels were 0.2 eV from measured ones on average."}, "notes": ["Charges from +3 to +1 were calculated, in a supercell of 50 atoms whose images lie 11.1 Å apart. There, at one mean-value k-point, away from Γ, VASP relaxed five defect structures with PBEsol, and then, with r²SCAN+rVV10, the best at each charge that the defect held. A relaxation stops, often at its first step in the second functional, once it is predicted to gain under 4 meV more in the first or 8 meV in the second, and that gain is counted. One that runs out of steps may have up to 50 meV left. The size correction (after Kumagai and Oba) uses a static permittivity of 12.8 to 18.1 by axis.", "A shallow level's depth isn't the hybrid's own, since the model takes its mass and permittivity from the study in r²SCAN.", "The remaining notes are on the crystal's structure and ground state.", "Without spin–orbit coupling, a narrow gap in r²SCAN+rVV10 of a compound of Sb, Te, Hg or Tl can be too wide as well as too narrow."], "caution": "Some of these results are doubtful; see the notes after them.", "structure": {"cell": {"a": 7.528, "b": 4.423, "c": 9.309, "beta": 106.76}, "sites": [["Sr", "2e", 0.1894, 0.25, 0.3951], ["Sr", "2e", 0.2263, 0.25, 0.9698], ["Zn", "2e", 0.5143, 0.25, 0.7379], ["Sb", "2e", 0.6901, 0.25, 0.3018], ["P", "2e", 0.8259, 0.25, 0.8234]], "relaxed_in": "r²SCAN+rVV10", "starting_structure": "a calculated one from the Alexandria database"}, "values": {"host_band_gap_eV": 1.13, "stable_charges": [1, 0], "further_charges_may_be_stable": true, "transition_levels": [{"charges": "+1/0", "above_valence_band_eV": 1.1, "below_conduction_band_eV": 0.03, "kind": "shallow donor"}]}, "ground_state": {"method": "r²SCAN+rVV10", "program": "our DFT code", "energy_above_hull_meV_per_atom": 9, "magnetic_order": "none"}, "notes_on_the_results": {"notes": ["VASP then ran DD-RSH-CAM on two of the defect's structures and on the perfect cell, with the atoms held. Those are the states that were stable in r²SCAN or might become so, and the hybrid hasn't tested any other charge. The valence-band top is the perfect cell's highest level, moved by r²SCAN's step from its k-point to the true top, and the gap of 1.1 eV is DD-RSH-CAM's by our DFT code. These values leave out spin–orbit coupling, which narrows the ground state's gap by 0.03 eV. DD-RSH-CAM's share of exact exchange falls from 100% at short range to 11% at long range, which is the inverse of the crystal's electronic permittivity, and is half way between at 0.4 Å.", "As the Fermi level rises through the gap, the defect's charge goes from +1 to 0. (+1/0) is shallow: no supercell had that charge, and a hydrogen-like model with a calculated band mass of 0.63 free-electron masses binds it by roughly 0.034 eV. No negative state was found to be stable in the gap.", "Counting from the valence-band top, the study from r²SCAN+rVV10's energies, in HSE06's gap of 1.0 eV, has (+1/0) shallow, about 0.034 eV from the conduction-band bottom by a hydrogen-like model.", "At a charge of +1, its nearest Zn (at first 2.25 Å away) moves about 0.5 Å inwards.", "No run was made at a charge of 0, so a deeper state there isn't ruled out. No run was made at a negative charge, since the search stops where PBEsol shows no level of the defect's own for more electrons, so such a state isn't ruled out."]}, "run_times": {"this_property": ["Our DFT code, r²SCAN DFPT permittivity and Born charges with their ground state (10 atoms, 72 k-points, 216-point k-mesh for the density and further k-points of its own for the field's response): 2.0 min on 16 vCPUs (AMD EPYC).", "Our DFT code, RPA@r²SCAN dielectric matrix at one q-point with its ground state (10 atoms, 2 k-points, 1,238 empty bands, 150 eV screening cutoff): 34 s on 16 vCPUs (Intel Xeon).", "Our DFT code, DD-RSH-CAM single point (10 atoms, 48 k-points): 72 s on 16 vCPUs (Intel Xeon).", "Our DFT code, DD-RSH-CAM's screened stand-in single point with band energies (10 atoms, 48 k-points, bands at 1 k-point): 85 s on 16 vCPUs (Intel Xeon).", "Our DFT code, r²SCAN single point, 2 runs (10 atoms): 16 s (36 k-points) and 20 s (140 k-points) on 4 vCPUs (AMD EPYC).", "Our DFT code, r²SCAN single point with band energies (10 atoms, 72 k-points, bands at 134 k-points): 14 s on 16 vCPUs (AMD EPYC).", "Our DFT code, r²SCAN single point with band energies, 2 runs (10 atoms, 72 k-points): 12 s (bands at 16 k-points) and 14 s (bands at 15 k-points) on 4 vCPUs (AMD EPYC).", "Our DFT code, HSE06 single point with band energies (10 atoms, 48 k-points, bands at 1 k-point): 1.7 min on 16 vCPUs (Intel Xeon).", "Our DFT code, r²SCAN single point with band energies (10 atoms, 72 k-points, bands at 4 k-points): 16 s on 4 vCPUs (Intel Xeon).", "Our DFT code, r²SCAN DFPT Γ-point phonons, permittivity and Born charges with their ground state (10 atoms, 72 k-points, 216-point k-mesh for the density and further k-points of its own for the field's response): 2.6 min on 16 vCPUs (Intel Xeon).", "pydefect, finite-size charge corrections, 10 runs: 1 to 3 s each on 4 vCPUs, summing to 19 s.", "Its runs, timed or not, include those on the perfect crystal, and the semilocal search for the defect's structures."]}}